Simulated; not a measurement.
{"series": "XPS shifts: added H atoms in amorphous In–Ga–Zn oxides in which Zn is 1/4 of the cations", "what_changes": "how much of the rest is Ga, in place of In, and the rate of cooling where the members' names differ in it", "about": "These values are gathered from the members' own records, and the series may have further members that aren't given here. A pair of members is compared in the methods that have both. The methods disagree on it if two put it in opposite orders, each by more than any stated margin, and it's otherwise too close to tell if one is within that margin. Signs are counted likewise. A percentage is null where the mean size is within the margin. Agreement between methods doesn't show that they're right.", "quantities": [{"quantity": "the mean over a film of the Ga 2p shift of a metal with a share of the trapped electrons at charge −1 (with two electrons trapped on metals), with the hole, in eV", "methods_and_checks": ["Plane-wave PAW DFT in VASP 6.6.1, with the potentials In_d, Ga_d_GW, Zn, O and H, at 450 eV, in a periodic amorphous cell of about 72 metal atoms, made self-consistent at the one k-point (¼, ¼, ¼). Each run begins with a rough one in PBEsol, which in a charged cell gives a BRMIX warning, as it starts from neutral atoms. Every run is a single point at a structure that r²SCAN relaxed in our DFT code, in a cell that a learned potential had quenched. A defect's structure is a minimum from a search about one site. It needn't be the lowest there, nor its charge the stable one. The cell has one defect for about 100 O, and a uniform background cancels any charge. Its O are matched to the perfect film's by the least movement, which also names any vacant site, and a distance from the defect is from the nearest of that site and its H. r²SCAN and LAK are meta-GGAs, and HSE06 is a screened hybrid. A shift is a core electron's binding energy, as XPS sees it, less its element's mean in the perfect cell. An initial-state shift has no hole, and is that of the depth of r²SCAN's 1s level, for the metals too. A shift with the hole comes from the cost in total energy of taking an electron from one atom's O 1s, In 3d, Ga 2p or Zn 2p shell and out of the cell, while the valence electrons relax, without spin, and the atoms and the other core electrons are held. That cost less the 1s level's depth is set against its mean over eight O, or two atoms of that metal, drawn at random from the perfect cell, and the difference is added to the initial-state shift. A defect's cell is aligned with the perfect one on the levels of the half of the atoms that lie furthest from the defect. The atoms described are any hydroxyl's O, the nearest metal to any H on metal and, where electrons are trapped, the nearby metal or pair of metals whose spheres gain most s electrons in r²SCAN. Beside an H, those must also match the metals that hold the electrons in our DFT code. If that leaves no O or no metal, the most changed one is added, which is that within 4 Å whose 1s level the defect moves most, up or down. In, Ga and Zn count as bonded to O within 2.65, 2.35 and 2.5 Å, and to H within 2.45, 2.2 and 2.25, and H to O within 1.3. An initial-state shift can have the wrong sign beside a defect: in our first 450 or so defects, r²SCAN's hole added 0.4 to 1.0 eV at a hydroxyl, and took 0.3 to 1.0 eV from a metal with trapped electrons, 0.2 ± 0.1 from a hydride's metal and 0.1 ± 0.2 from an O beside a vacancy. Beside a charged defect that was alone, with no free carriers, the shifts would be roughly 0.2 eV higher for each positive charge and lower for each negative one, which can be 100% of them, and that isn't added. The few drawn atoms leave the zero of the shifts with a hole unsure by about 0.04 eV, or 8% of a shift of 0.5 eV. In five defects' cells, a cutoff of 600 eV or four k-points moved r²SCAN's shifts by at most 0.01 eV, or 2% of their mean size. Between gases, such shifts were within about 5% of those of PySCF with all electrons, though each metal had only two or three gases. No larger cell was tried, and no second code has repeated a film. Against hydroxyls' measured O 1s shifts in eight crystalline hydroxides and oxyhydroxides, r²SCAN's were 14% (0.16 eV) off on average, mostly too small, which passes our bar of 25%. LAK's and HSE06's were 12% off. In amorphous InGaZnO₄, ZnGa₂O₄ and ZnAl₂O₄, seven separations of O 1s from a metal's line, less the same in that metal's own oxide, were 92% (0.23 eV) off in r²SCAN, which misses that bar, though the sources themselves scatter by 0.1 to 0.3 eV. The shifts of metal–metal bonds in GaSe and InSe had the right sign and were 33% too small, but are too few for a test. No shift at a vacancy or a hydride was checked. Sites with no such form, which can be most of them, give no value. Two sites that lead to one form count once, and a quantity is over those that have it in all its methods. The methods share their atoms, so they can agree on a difference that is only the sample's scatter."], "members": [{"member": "In:Ga:Zn = 2:1:1, cooled at 10 K/ps", "note": "Over 5 values, with a standard error of about 0.13. In 2, the form is shallow in r²SCAN, and may ionise in a larger cell. In 3, the form leaves a lasting rearrangement of the film. In 5, the form is of a sort that in HSE06 is almost never as stable as charge +1, except in Ga-rich films with no In. In 1, the form lies over another that a wider search found at its site. In 1, the form relaxes to another structure in HSE06.", "r²SCAN": -0.44, "LAK": -0.48, "HSE06": -0.46}, {"member": "In:Ga:Zn = 1:2:1, cooled at 10 K/ps", "note": "Over 17 values, with a standard error of about 0.09. In 17, the form is of a sort that in HSE06 is almost never as stable as charge +1, except in Ga-rich films with no In. In 13, the form leaves a lasting rearrangement of the film. In 2, the form lies over another that a wider search found at its site. In 2, the form is shallow in r²SCAN, and may ionise in a larger cell.", "r²SCAN": -0.46, "LAK": -0.5, "HSE06": -0.51}], "agreement": {"all methods": {"on_each_member's_sign": {"agree": 2, "disagree": 0}, "on_each_pair's_order": {"agree": 0, "disagree": 0, "too_close_to_tell": 1}}, "LAK against r²SCAN": {"on_each_member's_sign": {"agree": 2, "disagree": 0}, "on_each_pair's_order": {"agree": 0, "disagree": 0, "too_close_to_tell": 1}, "mean_difference": -0.04, "mean_absolute_difference_as_percent_of_the_mean_size": 8.9, "mean_absolute_difference_in_changes_between_members_as_percent_of_their_mean_size": null}, "HSE06 against r²SCAN": {"on_each_member's_sign": {"agree": 2, "disagree": 0}, "on_each_pair's_order": {"agree": 0, "disagree": 0, "too_close_to_tell": 1}, "mean_difference": -0.035, "mean_absolute_difference_as_percent_of_the_mean_size": 7.8, "mean_absolute_difference_in_changes_between_members_as_percent_of_their_mean_size": null}}}, {"quantity": "the mean over a film of the Ga 2p shift of the most changed metal within 4 Å at charge +1, with the hole, in eV", "methods_and_checks": ["Plane-wave PAW DFT in VASP 6.6.1, with the potentials In_d, Ga_d_GW, Zn, O and H, at 450 eV, in a periodic amorphous cell of about 72 metal atoms, made self-consistent at the one k-point (¼, ¼, ¼). Each run begins with a rough one in PBEsol, which in a charged cell gives a BRMIX warning, as it starts from neutral atoms. Every run is a single point at a structure that r²SCAN relaxed in our DFT code, in a cell that a learned potential had quenched. A defect's structure is a minimum from a search about one site. It needn't be the lowest there, nor its charge the stable one. The cell has one defect for about 100 O, and a uniform background cancels any charge. Its O are matched to the perfect film's by the least movement, which also names any vacant site, and a distance from the defect is from the nearest of that site and its H. r²SCAN and LAK are meta-GGAs, and HSE06 is a screened hybrid. A shift is a core electron's binding energy, as XPS sees it, less its element's mean in the perfect cell. An initial-state shift has no hole, and is that of the depth of r²SCAN's 1s level, for the metals too. A shift with the hole comes from the cost in total energy of taking an electron from one atom's O 1s, In 3d, Ga 2p or Zn 2p shell and out of the cell, while the valence electrons relax, without spin, and the atoms and the other core electrons are held. That cost less the 1s level's depth is set against its mean over eight O, or two atoms of that metal, drawn at random from the perfect cell, and the difference is added to the initial-state shift. A defect's cell is aligned with the perfect one on the levels of the half of the atoms that lie furthest from the defect. The atoms described are any hydroxyl's O, the nearest metal to any H on metal and, where electrons are trapped, the nearby metal or pair of metals whose spheres gain most s electrons in r²SCAN. Beside an H, those must also match the metals that hold the electrons in our DFT code. If that leaves no O or no metal, the most changed one is added, which is that within 4 Å whose 1s level the defect moves most, up or down. In, Ga and Zn count as bonded to O within 2.65, 2.35 and 2.5 Å, and to H within 2.45, 2.2 and 2.25, and H to O within 1.3. An initial-state shift can have the wrong sign beside a defect: in our first 450 or so defects, r²SCAN's hole added 0.4 to 1.0 eV at a hydroxyl, and took 0.3 to 1.0 eV from a metal with trapped electrons, 0.2 ± 0.1 from a hydride's metal and 0.1 ± 0.2 from an O beside a vacancy. Beside a charged defect that was alone, with no free carriers, the shifts would be roughly 0.2 eV higher for each positive charge and lower for each negative one, which can be 100% of them, and that isn't added. The few drawn atoms leave the zero of the shifts with a hole unsure by about 0.04 eV, or 8% of a shift of 0.5 eV. In five defects' cells, a cutoff of 600 eV or four k-points moved r²SCAN's shifts by at most 0.01 eV, or 2% of their mean size. Between gases, such shifts were within about 5% of those of PySCF with all electrons, though each metal had only two or three gases. No larger cell was tried, and no second code has repeated a film. Against hydroxyls' measured O 1s shifts in eight crystalline hydroxides and oxyhydroxides, r²SCAN's were 14% (0.16 eV) off on average, mostly too small, which passes our bar of 25%. LAK's and HSE06's were 12% off. In amorphous InGaZnO₄, ZnGa₂O₄ and ZnAl₂O₄, seven separations of O 1s from a metal's line, less the same in that metal's own oxide, were 92% (0.23 eV) off in r²SCAN, which misses that bar, though the sources themselves scatter by 0.1 to 0.3 eV. The shifts of metal–metal bonds in GaSe and InSe had the right sign and were 33% too small, but are too few for a test. No shift at a vacancy or a hydride was checked. Sites with no such form, which can be most of them, give no value. Two sites that lead to one form count once, and a quantity is over those that have it in all its methods. The methods share their atoms, so they can agree on a difference that is only the sample's scatter."], "members": [{"member": "In:Ga:Zn = 2:1:1, cooled at 10 K/ps", "note": "Over 7 values, with a standard error of about 0.11. In 1, the form leaves a lasting rearrangement of the film. In 1, the form lies over another that a wider search found at its site.", "r²SCAN": 0.27, "LAK": 0.29, "HSE06": 0.29}, {"member": "In:Ga:Zn = 1:2:1, cooled at 10 K/ps", "note": "Over 9 values, with a standard error of about 0.11. In 1, the form leaves a lasting rearrangement of the film.", "LAK": 0.2}]}, {"quantity": "the mean over a film of the Ga 2p shift of the nearest metal to an H on metal at charge −1, with the hole, in eV", "methods_and_checks": ["Plane-wave PAW DFT in VASP 6.6.1, with the potentials In_d, Ga_d_GW, Zn, O and H, at 450 eV, in a periodic amorphous cell of about 72 metal atoms, made self-consistent at the one k-point (¼, ¼, ¼). Each run begins with a rough one in PBEsol, which in a charged cell gives a BRMIX warning, as it starts from neutral atoms. Every run is a single point at a structure that r²SCAN relaxed in our DFT code, in a cell that a learned potential had quenched. A defect's structure is a minimum from a search about one site. It needn't be the lowest there, nor its charge the stable one. The cell has one defect for about 100 O, and a uniform background cancels any charge. Its O are matched to the perfect film's by the least movement, which also names any vacant site, and a distance from the defect is from the nearest of that site and its H. r²SCAN and LAK are meta-GGAs, and HSE06 is a screened hybrid. A shift is a core electron's binding energy, as XPS sees it, less its element's mean in the perfect cell. An initial-state shift has no hole, and is that of the depth of r²SCAN's 1s level, for the metals too. A shift with the hole comes from the cost in total energy of taking an electron from one atom's O 1s, In 3d, Ga 2p or Zn 2p shell and out of the cell, while the valence electrons relax, without spin, and the atoms and the other core electrons are held. That cost less the 1s level's depth is set against its mean over eight O, or two atoms of that metal, drawn at random from the perfect cell, and the difference is added to the initial-state shift. A defect's cell is aligned with the perfect one on the levels of the half of the atoms that lie furthest from the defect. The atoms described are any hydroxyl's O, the nearest metal to any H on metal and, where electrons are trapped, the nearby metal or pair of metals whose spheres gain most s electrons in r²SCAN. Beside an H, those must also match the metals that hold the electrons in our DFT code. If that leaves no O or no metal, the most changed one is added, which is that within 4 Å whose 1s level the defect moves most, up or down. In, Ga and Zn count as bonded to O within 2.65, 2.35 and 2.5 Å, and to H within 2.45, 2.2 and 2.25, and H to O within 1.3. An initial-state shift can have the wrong sign beside a defect: in our first 450 or so defects, r²SCAN's hole added 0.4 to 1.0 eV at a hydroxyl, and took 0.3 to 1.0 eV from a metal with trapped electrons, 0.2 ± 0.1 from a hydride's metal and 0.1 ± 0.2 from an O beside a vacancy. Beside a charged defect that was alone, with no free carriers, the shifts would be roughly 0.2 eV higher for each positive charge and lower for each negative one, which can be 100% of them, and that isn't added. The few drawn atoms leave the zero of the shifts with a hole unsure by about 0.04 eV, or 8% of a shift of 0.5 eV. In five defects' cells, a cutoff of 600 eV or four k-points moved r²SCAN's shifts by at most 0.01 eV, or 2% of their mean size. Between gases, such shifts were within about 5% of those of PySCF with all electrons, though each metal had only two or three gases. No larger cell was tried, and no second code has repeated a film. Against hydroxyls' measured O 1s shifts in eight crystalline hydroxides and oxyhydroxides, r²SCAN's were 14% (0.16 eV) off on average, mostly too small, which passes our bar of 25%. LAK's and HSE06's were 12% off. In amorphous InGaZnO₄, ZnGa₂O₄ and ZnAl₂O₄, seven separations of O 1s from a metal's line, less the same in that metal's own oxide, were 92% (0.23 eV) off in r²SCAN, which misses that bar, though the sources themselves scatter by 0.1 to 0.3 eV. The shifts of metal–metal bonds in GaSe and InSe had the right sign and were 33% too small, but are too few for a test. No shift at a vacancy or a hydride was checked. Sites with no such form, which can be most of them, give no value. Two sites that lead to one form count once, and a quantity is over those that have it in all its methods. The methods share their atoms, so they can agree on a difference that is only the sample's scatter."], "members": [{"member": "In:Ga:Zn = 2:1:1, cooled at 10 K/ps", "note": "Over 8 values, with a standard error of about 0.12. In 8, the form is of a sort that usually isn't the lowest at this charge. In 2, the form leaves a lasting rearrangement of the film."}, {"member": "In:Ga:Zn = 1:2:1, cooled at 10 K/ps", "note": "Over 15 values, with a standard error of about 0.08. In 9, the form leaves a lasting rearrangement of the film. In 15, the form is of a sort that usually isn't the lowest at this charge.", "r²SCAN": -0.3, "LAK": -0.29, "HSE06": -0.33}]}, {"quantity": "the mean over a film of the In 3d shift of a metal with a share of the trapped electrons at charge −1 (with two electrons trapped on metals), with the hole, in eV", "methods_and_checks": ["Plane-wave PAW DFT in VASP 6.6.1, with the potentials In_d, Ga_d_GW, Zn, O and H, at 450 eV, in a periodic amorphous cell of about 72 metal atoms, made self-consistent at the one k-point (¼, ¼, ¼). Each run begins with a rough one in PBEsol, which in a charged cell gives a BRMIX warning, as it starts from neutral atoms. Every run is a single point at a structure that r²SCAN relaxed in our DFT code, in a cell that a learned potential had quenched. A defect's structure is a minimum from a search about one site. It needn't be the lowest there, nor its charge the stable one. The cell has one defect for about 100 O, and a uniform background cancels any charge. Its O are matched to the perfect film's by the least movement, which also names any vacant site, and a distance from the defect is from the nearest of that site and its H. r²SCAN and LAK are meta-GGAs, and HSE06 is a screened hybrid. A shift is a core electron's binding energy, as XPS sees it, less its element's mean in the perfect cell. An initial-state shift has no hole, and is that of the depth of r²SCAN's 1s level, for the metals too. A shift with the hole comes from the cost in total energy of taking an electron from one atom's O 1s, In 3d, Ga 2p or Zn 2p shell and out of the cell, while the valence electrons relax, without spin, and the atoms and the other core electrons are held. That cost less the 1s level's depth is set against its mean over eight O, or two atoms of that metal, drawn at random from the perfect cell, and the difference is added to the initial-state shift. A defect's cell is aligned with the perfect one on the levels of the half of the atoms that lie furthest from the defect. The atoms described are any hydroxyl's O, the nearest metal to any H on metal and, where electrons are trapped, the nearby metal or pair of metals whose spheres gain most s electrons in r²SCAN. Beside an H, those must also match the metals that hold the electrons in our DFT code. If that leaves no O or no metal, the most changed one is added, which is that within 4 Å whose 1s level the defect moves most, up or down. In, Ga and Zn count as bonded to O within 2.65, 2.35 and 2.5 Å, and to H within 2.45, 2.2 and 2.25, and H to O within 1.3. An initial-state shift can have the wrong sign beside a defect: in our first 450 or so defects, r²SCAN's hole added 0.4 to 1.0 eV at a hydroxyl, and took 0.3 to 1.0 eV from a metal with trapped electrons, 0.2 ± 0.1 from a hydride's metal and 0.1 ± 0.2 from an O beside a vacancy. Beside a charged defect that was alone, with no free carriers, the shifts would be roughly 0.2 eV higher for each positive charge and lower for each negative one, which can be 100% of them, and that isn't added. The few drawn atoms leave the zero of the shifts with a hole unsure by about 0.04 eV, or 8% of a shift of 0.5 eV. In five defects' cells, a cutoff of 600 eV or four k-points moved r²SCAN's shifts by at most 0.01 eV, or 2% of their mean size. Between gases, such shifts were within about 5% of those of PySCF with all electrons, though each metal had only two or three gases. No larger cell was tried, and no second code has repeated a film. Against hydroxyls' measured O 1s shifts in eight crystalline hydroxides and oxyhydroxides, r²SCAN's were 14% (0.16 eV) off on average, mostly too small, which passes our bar of 25%. LAK's and HSE06's were 12% off. In amorphous InGaZnO₄, ZnGa₂O₄ and ZnAl₂O₄, seven separations of O 1s from a metal's line, less the same in that metal's own oxide, were 92% (0.23 eV) off in r²SCAN, which misses that bar, though the sources themselves scatter by 0.1 to 0.3 eV. The shifts of metal–metal bonds in GaSe and InSe had the right sign and were 33% too small, but are too few for a test. No shift at a vacancy or a hydride was checked. Sites with no such form, which can be most of them, give no value. Two sites that lead to one form count once, and a quantity is over those that have it in all its methods. The methods share their atoms, so they can agree on a difference that is only the sample's scatter."], "members": [{"member": "In:Ga:Zn = 2:1:1, cooled at 10 K/ps", "note": "Over 45 values, with a standard error of about 0.05. In 29, the form is shallow in r²SCAN, and may ionise in a larger cell. In 24, the form leaves a lasting rearrangement of the film. In 45, the form is of a sort that in HSE06 is almost never as stable as charge +1, except in Ga-rich films with no In. In 7, the form lies over another that a wider search found at its site. In 7, the form relaxes to another structure in HSE06.", "r²SCAN": -0.39, "HSE06": -0.46}, {"member": "In:Ga:Zn = 1:2:1, cooled at 10 K/ps", "note": "Over 27 values, with a standard error of about 0.06. In 27, the form is of a sort that in HSE06 is almost never as stable as charge +1, except in Ga-rich films with no In. In 20, the form leaves a lasting rearrangement of the film. In 4, the form lies over another that a wider search found at its site. In 11, the form is shallow in r²SCAN, and may ionise in a larger cell.", "r²SCAN": -0.4, "HSE06": -0.47}]}, {"quantity": "the mean over a film of the In 3d shift of the most changed metal within 4 Å at charge +1, with the hole, in eV", "methods_and_checks": ["Plane-wave PAW DFT in VASP 6.6.1, with the potentials In_d, Ga_d_GW, Zn, O and H, at 450 eV, in a periodic amorphous cell of about 72 metal atoms, made self-consistent at the one k-point (¼, ¼, ¼). Each run begins with a rough one in PBEsol, which in a charged cell gives a BRMIX warning, as it starts from neutral atoms. Every run is a single point at a structure that r²SCAN relaxed in our DFT code, in a cell that a learned potential had quenched. A defect's structure is a minimum from a search about one site. It needn't be the lowest there, nor its charge the stable one. The cell has one defect for about 100 O, and a uniform background cancels any charge. Its O are matched to the perfect film's by the least movement, which also names any vacant site, and a distance from the defect is from the nearest of that site and its H. r²SCAN and LAK are meta-GGAs, and HSE06 is a screened hybrid. A shift is a core electron's binding energy, as XPS sees it, less its element's mean in the perfect cell. An initial-state shift has no hole, and is that of the depth of r²SCAN's 1s level, for the metals too. A shift with the hole comes from the cost in total energy of taking an electron from one atom's O 1s, In 3d, Ga 2p or Zn 2p shell and out of the cell, while the valence electrons relax, without spin, and the atoms and the other core electrons are held. That cost less the 1s level's depth is set against its mean over eight O, or two atoms of that metal, drawn at random from the perfect cell, and the difference is added to the initial-state shift. A defect's cell is aligned with the perfect one on the levels of the half of the atoms that lie furthest from the defect. The atoms described are any hydroxyl's O, the nearest metal to any H on metal and, where electrons are trapped, the nearby metal or pair of metals whose spheres gain most s electrons in r²SCAN. Beside an H, those must also match the metals that hold the electrons in our DFT code. If that leaves no O or no metal, the most changed one is added, which is that within 4 Å whose 1s level the defect moves most, up or down. In, Ga and Zn count as bonded to O within 2.65, 2.35 and 2.5 Å, and to H within 2.45, 2.2 and 2.25, and H to O within 1.3. An initial-state shift can have the wrong sign beside a defect: in our first 450 or so defects, r²SCAN's hole added 0.4 to 1.0 eV at a hydroxyl, and took 0.3 to 1.0 eV from a metal with trapped electrons, 0.2 ± 0.1 from a hydride's metal and 0.1 ± 0.2 from an O beside a vacancy. Beside a charged defect that was alone, with no free carriers, the shifts would be roughly 0.2 eV higher for each positive charge and lower for each negative one, which can be 100% of them, and that isn't added. The few drawn atoms leave the zero of the shifts with a hole unsure by about 0.04 eV, or 8% of a shift of 0.5 eV. In five defects' cells, a cutoff of 600 eV or four k-points moved r²SCAN's shifts by at most 0.01 eV, or 2% of their mean size. Between gases, such shifts were within about 5% of those of PySCF with all electrons, though each metal had only two or three gases. No larger cell was tried, and no second code has repeated a film. Against hydroxyls' measured O 1s shifts in eight crystalline hydroxides and oxyhydroxides, r²SCAN's were 14% (0.16 eV) off on average, mostly too small, which passes our bar of 25%. LAK's and HSE06's were 12% off. In amorphous InGaZnO₄, ZnGa₂O₄ and ZnAl₂O₄, seven separations of O 1s from a metal's line, less the same in that metal's own oxide, were 92% (0.23 eV) off in r²SCAN, which misses that bar, though the sources themselves scatter by 0.1 to 0.3 eV. The shifts of metal–metal bonds in GaSe and InSe had the right sign and were 33% too small, but are too few for a test. No shift at a vacancy or a hydride was checked. Sites with no such form, which can be most of them, give no value. Two sites that lead to one form count once, and a quantity is over those that have it in all its methods. The methods share their atoms, so they can agree on a difference that is only the sample's scatter."], "members": [{"member": "In:Ga:Zn = 2:1:1, cooled at 10 K/ps", "note": "Over 19 values, with a standard error of about 0.07. In 4, the form leaves a lasting rearrangement of the film. In 3, the form lies over another that a wider search found at its site."}, {"member": "In:Ga:Zn = 1:2:1, cooled at 10 K/ps", "note": "Over 10 values, with a standard error of about 0.11. In 3, the form leaves a lasting rearrangement of the film.", "r²SCAN": 0.45, "LAK": 0.47, "HSE06": 0.47}]}, {"quantity": "the mean over a film of the In 3d shift of the nearest metal to an H on metal at charge −1, with the hole, in eV", "methods_and_checks": ["Plane-wave PAW DFT in VASP 6.6.1, with the potentials In_d, Ga_d_GW, Zn, O and H, at 450 eV, in a periodic amorphous cell of about 72 metal atoms, made self-consistent at the one k-point (¼, ¼, ¼). Each run begins with a rough one in PBEsol, which in a charged cell gives a BRMIX warning, as it starts from neutral atoms. Every run is a single point at a structure that r²SCAN relaxed in our DFT code, in a cell that a learned potential had quenched. A defect's structure is a minimum from a search about one site. It needn't be the lowest there, nor its charge the stable one. The cell has one defect for about 100 O, and a uniform background cancels any charge. Its O are matched to the perfect film's by the least movement, which also names any vacant site, and a distance from the defect is from the nearest of that site and its H. r²SCAN and LAK are meta-GGAs, and HSE06 is a screened hybrid. A shift is a core electron's binding energy, as XPS sees it, less its element's mean in the perfect cell. An initial-state shift has no hole, and is that of the depth of r²SCAN's 1s level, for the metals too. A shift with the hole comes from the cost in total energy of taking an electron from one atom's O 1s, In 3d, Ga 2p or Zn 2p shell and out of the cell, while the valence electrons relax, without spin, and the atoms and the other core electrons are held. That cost less the 1s level's depth is set against its mean over eight O, or two atoms of that metal, drawn at random from the perfect cell, and the difference is added to the initial-state shift. A defect's cell is aligned with the perfect one on the levels of the half of the atoms that lie furthest from the defect. The atoms described are any hydroxyl's O, the nearest metal to any H on metal and, where electrons are trapped, the nearby metal or pair of metals whose spheres gain most s electrons in r²SCAN. Beside an H, those must also match the metals that hold the electrons in our DFT code. If that leaves no O or no metal, the most changed one is added, which is that within 4 Å whose 1s level the defect moves most, up or down. In, Ga and Zn count as bonded to O within 2.65, 2.35 and 2.5 Å, and to H within 2.45, 2.2 and 2.25, and H to O within 1.3. An initial-state shift can have the wrong sign beside a defect: in our first 450 or so defects, r²SCAN's hole added 0.4 to 1.0 eV at a hydroxyl, and took 0.3 to 1.0 eV from a metal with trapped electrons, 0.2 ± 0.1 from a hydride's metal and 0.1 ± 0.2 from an O beside a vacancy. Beside a charged defect that was alone, with no free carriers, the shifts would be roughly 0.2 eV higher for each positive charge and lower for each negative one, which can be 100% of them, and that isn't added. The few drawn atoms leave the zero of the shifts with a hole unsure by about 0.04 eV, or 8% of a shift of 0.5 eV. In five defects' cells, a cutoff of 600 eV or four k-points moved r²SCAN's shifts by at most 0.01 eV, or 2% of their mean size. Between gases, such shifts were within about 5% of those of PySCF with all electrons, though each metal had only two or three gases. No larger cell was tried, and no second code has repeated a film. Against hydroxyls' measured O 1s shifts in eight crystalline hydroxides and oxyhydroxides, r²SCAN's were 14% (0.16 eV) off on average, mostly too small, which passes our bar of 25%. LAK's and HSE06's were 12% off. In amorphous InGaZnO₄, ZnGa₂O₄ and ZnAl₂O₄, seven separations of O 1s from a metal's line, less the same in that metal's own oxide, were 92% (0.23 eV) off in r²SCAN, which misses that bar, though the sources themselves scatter by 0.1 to 0.3 eV. The shifts of metal–metal bonds in GaSe and InSe had the right sign and were 33% too small, but are too few for a test. No shift at a vacancy or a hydride was checked. Sites with no such form, which can be most of them, give no value. Two sites that lead to one form count once, and a quantity is over those that have it in all its methods. The methods share their atoms, so they can agree on a difference that is only the sample's scatter."], "members": [{"member": "In:Ga:Zn = 2:1:1, cooled at 10 K/ps", "note": "Over 14 values, with a standard error of about 0.06. In 4, the form leaves a lasting rearrangement of the film. In 14, the form is of a sort that usually isn't the lowest at this charge. In 1, the form relaxes to another structure in HSE06."}, {"member": "In:Ga:Zn = 1:2:1, cooled at 10 K/ps", "note": "Over 4 values, with a standard error of about 0.16. In 4, the form is of a sort that usually isn't the lowest at this charge. In 1, the form leaves a lasting rearrangement of the film.", "r²SCAN": 0.04, "LAK": 0.04, "HSE06": 0.01}]}, {"quantity": "the mean over a film of the O 1s shift of a hydroxyl's O at charge +1, with the hole, in eV", "methods_and_checks": ["Plane-wave PAW DFT in VASP 6.6.1, with the potentials In_d, Ga_d_GW, Zn, O and H, at 450 eV, in a periodic amorphous cell of about 72 metal atoms, made self-consistent at the one k-point (¼, ¼, ¼). Each run begins with a rough one in PBEsol, which in a charged cell gives a BRMIX warning, as it starts from neutral atoms. Every run is a single point at a structure that r²SCAN relaxed in our DFT code, in a cell that a learned potential had quenched. A defect's structure is a minimum from a search about one site. It needn't be the lowest there, nor its charge the stable one. The cell has one defect for about 100 O, and a uniform background cancels any charge. Its O are matched to the perfect film's by the least movement, which also names any vacant site, and a distance from the defect is from the nearest of that site and its H. r²SCAN and LAK are meta-GGAs, and HSE06 is a screened hybrid. A shift is a core electron's binding energy, as XPS sees it, less its element's mean in the perfect cell. An initial-state shift has no hole, and is that of the depth of r²SCAN's 1s level, for the metals too. A shift with the hole comes from the cost in total energy of taking an electron from one atom's O 1s, In 3d, Ga 2p or Zn 2p shell and out of the cell, while the valence electrons relax, without spin, and the atoms and the other core electrons are held. That cost less the 1s level's depth is set against its mean over eight O, or two atoms of that metal, drawn at random from the perfect cell, and the difference is added to the initial-state shift. A defect's cell is aligned with the perfect one on the levels of the half of the atoms that lie furthest from the defect. The atoms described are any hydroxyl's O, the nearest metal to any H on metal and, where electrons are trapped, the nearby metal or pair of metals whose spheres gain most s electrons in r²SCAN. Beside an H, those must also match the metals that hold the electrons in our DFT code. If that leaves no O or no metal, the most changed one is added, which is that within 4 Å whose 1s level the defect moves most, up or down. In, Ga and Zn count as bonded to O within 2.65, 2.35 and 2.5 Å, and to H within 2.45, 2.2 and 2.25, and H to O within 1.3. An initial-state shift can have the wrong sign beside a defect: in our first 450 or so defects, r²SCAN's hole added 0.4 to 1.0 eV at a hydroxyl, and took 0.3 to 1.0 eV from a metal with trapped electrons, 0.2 ± 0.1 from a hydride's metal and 0.1 ± 0.2 from an O beside a vacancy. Beside a charged defect that was alone, with no free carriers, the shifts would be roughly 0.2 eV higher for each positive charge and lower for each negative one, which can be 100% of them, and that isn't added. The few drawn atoms leave the zero of the shifts with a hole unsure by about 0.04 eV, or 8% of a shift of 0.5 eV. In five defects' cells, a cutoff of 600 eV or four k-points moved r²SCAN's shifts by at most 0.01 eV, or 2% of their mean size. Between gases, such shifts were within about 5% of those of PySCF with all electrons, though each metal had only two or three gases. No larger cell was tried, and no second code has repeated a film. Against hydroxyls' measured O 1s shifts in eight crystalline hydroxides and oxyhydroxides, r²SCAN's were 14% (0.16 eV) off on average, mostly too small, which passes our bar of 25%. LAK's and HSE06's were 12% off. In amorphous InGaZnO₄, ZnGa₂O₄ and ZnAl₂O₄, seven separations of O 1s from a metal's line, less the same in that metal's own oxide, were 92% (0.23 eV) off in r²SCAN, which misses that bar, though the sources themselves scatter by 0.1 to 0.3 eV. The shifts of metal–metal bonds in GaSe and InSe had the right sign and were 33% too small, but are too few for a test. No shift at a vacancy or a hydride was checked. Sites with no such form, which can be most of them, give no value. Two sites that lead to one form count once, and a quantity is over those that have it in all its methods. The methods share their atoms, so they can agree on a difference that is only the sample's scatter."], "members": [{"member": "In:Ga:Zn = 2:1:1, cooled at 10 K/ps", "note": "Over 33 values, with a standard error of about 0.07. In 7, the form leaves a lasting rearrangement of the film. In 1, the form relaxes to another structure in HSE06. In 4, the form lies over another that a wider search found at its site.", "r²SCAN": 1.61, "LAK": 1.74, "HSE06": 1.63}, {"member": "In:Ga:Zn = 1:2:1, cooled at 10 K/ps", "note": "Over 32 values, with a standard error of about 0.08. In 2, the form lies over another that a wider search found at its site. In 7, the form leaves a lasting rearrangement of the film.", "r²SCAN": 1.49, "LAK": 1.61, "HSE06": 1.51}], "agreement": {"margin": 0.11, "all methods": {"on_each_member's_sign": {"agree": 2, "disagree": 0}, "on_each_pair's_order": {"agree": 1, "disagree": 0}}, "LAK against r²SCAN": {"on_each_member's_sign": {"agree": 2, "disagree": 0}, "on_each_pair's_order": {"agree": 1, "disagree": 0}, "mean_difference": 0.125, "mean_absolute_difference_as_percent_of_the_mean_size": 8.1, "mean_absolute_difference_in_changes_between_members_as_percent_of_their_mean_size": 8.3}, "HSE06 against r²SCAN": {"on_each_member's_sign": {"agree": 2, "disagree": 0}, "on_each_pair's_order": {"agree": 1, "disagree": 0}, "mean_difference": 0.02, "mean_absolute_difference_as_percent_of_the_mean_size": 1.3, "mean_absolute_difference_in_changes_between_members_as_percent_of_their_mean_size": 0.0}}}, {"quantity": "the mean over a film of the O 1s shift of a hydroxyl's O at charge −1 (with two electrons trapped on metals), with the hole, in eV", "methods_and_checks": ["Plane-wave PAW DFT in VASP 6.6.1, with the potentials In_d, Ga_d_GW, Zn, O and H, at 450 eV, in a periodic amorphous cell of about 72 metal atoms, made self-consistent at the one k-point (¼, ¼, ¼). Each run begins with a rough one in PBEsol, which in a charged cell gives a BRMIX warning, as it starts from neutral atoms. Every run is a single point at a structure that r²SCAN relaxed in our DFT code, in a cell that a learned potential had quenched. A defect's structure is a minimum from a search about one site. It needn't be the lowest there, nor its charge the stable one. The cell has one defect for about 100 O, and a uniform background cancels any charge. Its O are matched to the perfect film's by the least movement, which also names any vacant site, and a distance from the defect is from the nearest of that site and its H. r²SCAN and LAK are meta-GGAs, and HSE06 is a screened hybrid. A shift is a core electron's binding energy, as XPS sees it, less its element's mean in the perfect cell. An initial-state shift has no hole, and is that of the depth of r²SCAN's 1s level, for the metals too. A shift with the hole comes from the cost in total energy of taking an electron from one atom's O 1s, In 3d, Ga 2p or Zn 2p shell and out of the cell, while the valence electrons relax, without spin, and the atoms and the other core electrons are held. That cost less the 1s level's depth is set against its mean over eight O, or two atoms of that metal, drawn at random from the perfect cell, and the difference is added to the initial-state shift. A defect's cell is aligned with the perfect one on the levels of the half of the atoms that lie furthest from the defect. The atoms described are any hydroxyl's O, the nearest metal to any H on metal and, where electrons are trapped, the nearby metal or pair of metals whose spheres gain most s electrons in r²SCAN. Beside an H, those must also match the metals that hold the electrons in our DFT code. If that leaves no O or no metal, the most changed one is added, which is that within 4 Å whose 1s level the defect moves most, up or down. In, Ga and Zn count as bonded to O within 2.65, 2.35 and 2.5 Å, and to H within 2.45, 2.2 and 2.25, and H to O within 1.3. An initial-state shift can have the wrong sign beside a defect: in our first 450 or so defects, r²SCAN's hole added 0.4 to 1.0 eV at a hydroxyl, and took 0.3 to 1.0 eV from a metal with trapped electrons, 0.2 ± 0.1 from a hydride's metal and 0.1 ± 0.2 from an O beside a vacancy. Beside a charged defect that was alone, with no free carriers, the shifts would be roughly 0.2 eV higher for each positive charge and lower for each negative one, which can be 100% of them, and that isn't added. The few drawn atoms leave the zero of the shifts with a hole unsure by about 0.04 eV, or 8% of a shift of 0.5 eV. In five defects' cells, a cutoff of 600 eV or four k-points moved r²SCAN's shifts by at most 0.01 eV, or 2% of their mean size. Between gases, such shifts were within about 5% of those of PySCF with all electrons, though each metal had only two or three gases. No larger cell was tried, and no second code has repeated a film. Against hydroxyls' measured O 1s shifts in eight crystalline hydroxides and oxyhydroxides, r²SCAN's were 14% (0.16 eV) off on average, mostly too small, which passes our bar of 25%. LAK's and HSE06's were 12% off. In amorphous InGaZnO₄, ZnGa₂O₄ and ZnAl₂O₄, seven separations of O 1s from a metal's line, less the same in that metal's own oxide, were 92% (0.23 eV) off in r²SCAN, which misses that bar, though the sources themselves scatter by 0.1 to 0.3 eV. The shifts of metal–metal bonds in GaSe and InSe had the right sign and were 33% too small, but are too few for a test. No shift at a vacancy or a hydride was checked. Sites with no such form, which can be most of them, give no value. Two sites that lead to one form count once, and a quantity is over those that have it in all its methods. The methods share their atoms, so they can agree on a difference that is only the sample's scatter."], "members": [{"member": "In:Ga:Zn = 2:1:1, cooled at 10 K/ps", "note": "Over 33 values, with a standard error of about 0.10. In 20, the form is shallow in r²SCAN, and may ionise in a larger cell. In 17, the form leaves a lasting rearrangement of the film. In 33, the form is of a sort that in HSE06 is almost never as stable as charge +1, except in Ga-rich films with no In. In 5, the form lies over another that a wider search found at its site. In 5, the form relaxes to another structure in HSE06.", "r²SCAN": 1.11, "LAK": 1.22, "HSE06": 1.09}, {"member": "In:Ga:Zn = 1:2:1, cooled at 10 K/ps", "note": "Over 33 values, with a standard error of about 0.10. In 33, the form is of a sort that in HSE06 is almost never as stable as charge +1, except in Ga-rich films with no In. In 22, the form leaves a lasting rearrangement of the film. In 4, the form lies over another that a wider search found at its site. In 12, the form is shallow in r²SCAN, and may ionise in a larger cell.", "r²SCAN": 1.03, "LAK": 1.14, "HSE06": 1.01}], "agreement": {"all methods": {"on_each_member's_sign": {"agree": 2, "disagree": 0}, "on_each_pair's_order": {"agree": 0, "disagree": 0, "too_close_to_tell": 1}}, "LAK against r²SCAN": {"on_each_member's_sign": {"agree": 2, "disagree": 0}, "on_each_pair's_order": {"agree": 0, "disagree": 0, "too_close_to_tell": 1}, "mean_difference": 0.11, "mean_absolute_difference_as_percent_of_the_mean_size": 10.3, "mean_absolute_difference_in_changes_between_members_as_percent_of_their_mean_size": null}, "HSE06 against r²SCAN": {"on_each_member's_sign": {"agree": 2, "disagree": 0}, "on_each_pair's_order": {"agree": 0, "disagree": 0, "too_close_to_tell": 1}, "mean_difference": -0.02, "mean_absolute_difference_as_percent_of_the_mean_size": 1.9, "mean_absolute_difference_in_changes_between_members_as_percent_of_their_mean_size": null}}}, {"quantity": "the mean over a film of the O 1s shift of the most changed O within 4 Å at charge −1, with the hole, in eV", "methods_and_checks": ["Plane-wave PAW DFT in VASP 6.6.1, with the potentials In_d, Ga_d_GW, Zn, O and H, at 450 eV, in a periodic amorphous cell of about 72 metal atoms, made self-consistent at the one k-point (¼, ¼, ¼). Each run begins with a rough one in PBEsol, which in a charged cell gives a BRMIX warning, as it starts from neutral atoms. Every run is a single point at a structure that r²SCAN relaxed in our DFT code, in a cell that a learned potential had quenched. A defect's structure is a minimum from a search about one site. It needn't be the lowest there, nor its charge the stable one. The cell has one defect for about 100 O, and a uniform background cancels any charge. Its O are matched to the perfect film's by the least movement, which also names any vacant site, and a distance from the defect is from the nearest of that site and its H. r²SCAN and LAK are meta-GGAs, and HSE06 is a screened hybrid. A shift is a core electron's binding energy, as XPS sees it, less its element's mean in the perfect cell. An initial-state shift has no hole, and is that of the depth of r²SCAN's 1s level, for the metals too. A shift with the hole comes from the cost in total energy of taking an electron from one atom's O 1s, In 3d, Ga 2p or Zn 2p shell and out of the cell, while the valence electrons relax, without spin, and the atoms and the other core electrons are held. That cost less the 1s level's depth is set against its mean over eight O, or two atoms of that metal, drawn at random from the perfect cell, and the difference is added to the initial-state shift. A defect's cell is aligned with the perfect one on the levels of the half of the atoms that lie furthest from the defect. The atoms described are any hydroxyl's O, the nearest metal to any H on metal and, where electrons are trapped, the nearby metal or pair of metals whose spheres gain most s electrons in r²SCAN. Beside an H, those must also match the metals that hold the electrons in our DFT code. If that leaves no O or no metal, the most changed one is added, which is that within 4 Å whose 1s level the defect moves most, up or down. In, Ga and Zn count as bonded to O within 2.65, 2.35 and 2.5 Å, and to H within 2.45, 2.2 and 2.25, and H to O within 1.3. An initial-state shift can have the wrong sign beside a defect: in our first 450 or so defects, r²SCAN's hole added 0.4 to 1.0 eV at a hydroxyl, and took 0.3 to 1.0 eV from a metal with trapped electrons, 0.2 ± 0.1 from a hydride's metal and 0.1 ± 0.2 from an O beside a vacancy. Beside a charged defect that was alone, with no free carriers, the shifts would be roughly 0.2 eV higher for each positive charge and lower for each negative one, which can be 100% of them, and that isn't added. The few drawn atoms leave the zero of the shifts with a hole unsure by about 0.04 eV, or 8% of a shift of 0.5 eV. In five defects' cells, a cutoff of 600 eV or four k-points moved r²SCAN's shifts by at most 0.01 eV, or 2% of their mean size. Between gases, such shifts were within about 5% of those of PySCF with all electrons, though each metal had only two or three gases. No larger cell was tried, and no second code has repeated a film. Against hydroxyls' measured O 1s shifts in eight crystalline hydroxides and oxyhydroxides, r²SCAN's were 14% (0.16 eV) off on average, mostly too small, which passes our bar of 25%. LAK's and HSE06's were 12% off. In amorphous InGaZnO₄, ZnGa₂O₄ and ZnAl₂O₄, seven separations of O 1s from a metal's line, less the same in that metal's own oxide, were 92% (0.23 eV) off in r²SCAN, which misses that bar, though the sources themselves scatter by 0.1 to 0.3 eV. The shifts of metal–metal bonds in GaSe and InSe had the right sign and were 33% too small, but are too few for a test. No shift at a vacancy or a hydride was checked. Sites with no such form, which can be most of them, give no value. Two sites that lead to one form count once, and a quantity is over those that have it in all its methods. The methods share their atoms, so they can agree on a difference that is only the sample's scatter."], "members": [{"member": "In:Ga:Zn = 2:1:1, cooled at 10 K/ps", "note": "Over 32 values, with a standard error of about 0.07. In 9, the form leaves a lasting rearrangement of the film. In 32, the form is of a sort that usually isn't the lowest at this charge. In 1, the form relaxes to another structure in HSE06.", "LAK": -0.4}, {"member": "In:Ga:Zn = 1:2:1, cooled at 10 K/ps", "note": "Over 31 values, with a standard error of about 0.08. In 17, the form leaves a lasting rearrangement of the film. In 31, the form is of a sort that usually isn't the lowest at this charge.", "r²SCAN": -0.23, "LAK": -0.24, "HSE06": -0.25}]}, {"quantity": "the mean over a film of the Zn 2p shift of the most changed metal within 4 Å at charge +1, with the hole, in eV", "methods_and_checks": ["Plane-wave PAW DFT in VASP 6.6.1, with the potentials In_d, Ga_d_GW, Zn, O and H, at 450 eV, in a periodic amorphous cell of about 72 metal atoms, made self-consistent at the one k-point (¼, ¼, ¼). Each run begins with a rough one in PBEsol, which in a charged cell gives a BRMIX warning, as it starts from neutral atoms. Every run is a single point at a structure that r²SCAN relaxed in our DFT code, in a cell that a learned potential had quenched. A defect's structure is a minimum from a search about one site. It needn't be the lowest there, nor its charge the stable one. The cell has one defect for about 100 O, and a uniform background cancels any charge. Its O are matched to the perfect film's by the least movement, which also names any vacant site, and a distance from the defect is from the nearest of that site and its H. r²SCAN and LAK are meta-GGAs, and HSE06 is a screened hybrid. A shift is a core electron's binding energy, as XPS sees it, less its element's mean in the perfect cell. An initial-state shift has no hole, and is that of the depth of r²SCAN's 1s level, for the metals too. A shift with the hole comes from the cost in total energy of taking an electron from one atom's O 1s, In 3d, Ga 2p or Zn 2p shell and out of the cell, while the valence electrons relax, without spin, and the atoms and the other core electrons are held. That cost less the 1s level's depth is set against its mean over eight O, or two atoms of that metal, drawn at random from the perfect cell, and the difference is added to the initial-state shift. A defect's cell is aligned with the perfect one on the levels of the half of the atoms that lie furthest from the defect. The atoms described are any hydroxyl's O, the nearest metal to any H on metal and, where electrons are trapped, the nearby metal or pair of metals whose spheres gain most s electrons in r²SCAN. Beside an H, those must also match the metals that hold the electrons in our DFT code. If that leaves no O or no metal, the most changed one is added, which is that within 4 Å whose 1s level the defect moves most, up or down. In, Ga and Zn count as bonded to O within 2.65, 2.35 and 2.5 Å, and to H within 2.45, 2.2 and 2.25, and H to O within 1.3. An initial-state shift can have the wrong sign beside a defect: in our first 450 or so defects, r²SCAN's hole added 0.4 to 1.0 eV at a hydroxyl, and took 0.3 to 1.0 eV from a metal with trapped electrons, 0.2 ± 0.1 from a hydride's metal and 0.1 ± 0.2 from an O beside a vacancy. Beside a charged defect that was alone, with no free carriers, the shifts would be roughly 0.2 eV higher for each positive charge and lower for each negative one, which can be 100% of them, and that isn't added. The few drawn atoms leave the zero of the shifts with a hole unsure by about 0.04 eV, or 8% of a shift of 0.5 eV. In five defects' cells, a cutoff of 600 eV or four k-points moved r²SCAN's shifts by at most 0.01 eV, or 2% of their mean size. Between gases, such shifts were within about 5% of those of PySCF with all electrons, though each metal had only two or three gases. No larger cell was tried, and no second code has repeated a film. Against hydroxyls' measured O 1s shifts in eight crystalline hydroxides and oxyhydroxides, r²SCAN's were 14% (0.16 eV) off on average, mostly too small, which passes our bar of 25%. LAK's and HSE06's were 12% off. In amorphous InGaZnO₄, ZnGa₂O₄ and ZnAl₂O₄, seven separations of O 1s from a metal's line, less the same in that metal's own oxide, were 92% (0.23 eV) off in r²SCAN, which misses that bar, though the sources themselves scatter by 0.1 to 0.3 eV. The shifts of metal–metal bonds in GaSe and InSe had the right sign and were 33% too small, but are too few for a test. No shift at a vacancy or a hydride was checked. Sites with no such form, which can be most of them, give no value. Two sites that lead to one form count once, and a quantity is over those that have it in all its methods. The methods share their atoms, so they can agree on a difference that is only the sample's scatter."], "members": [{"member": "In:Ga:Zn = 2:1:1, cooled at 10 K/ps", "note": "Over 7 values, with a standard error of about 0.09. In 2, the form leaves a lasting rearrangement of the film. In 1, the form relaxes to another structure in HSE06.", "r²SCAN": 0.23, "LAK": 0.24, "HSE06": 0.25}, {"member": "In:Ga:Zn = 1:2:1, cooled at 10 K/ps", "note": "Over 13 values, with a standard error of about 0.09. In 2, the form lies over another that a wider search found at its site. In 3, the form leaves a lasting rearrangement of the film.", "r²SCAN": 0.28, "LAK": 0.28, "HSE06": 0.29}], "agreement": {"all methods": {"on_each_member's_sign": {"agree": 2, "disagree": 0}, "on_each_pair's_order": {"agree": 0, "disagree": 0, "too_close_to_tell": 1}}, "LAK against r²SCAN": {"on_each_member's_sign": {"agree": 2, "disagree": 0}, "on_each_pair's_order": {"agree": 0, "disagree": 0, "too_close_to_tell": 1}, "mean_difference": 0.005, "mean_absolute_difference_as_percent_of_the_mean_size": 2.0, "mean_absolute_difference_in_changes_between_members_as_percent_of_their_mean_size": null}, "HSE06 against r²SCAN": {"on_each_member's_sign": {"agree": 2, "disagree": 0}, "on_each_pair's_order": {"agree": 0, "disagree": 0, "too_close_to_tell": 1}, "mean_difference": 0.015, "mean_absolute_difference_as_percent_of_the_mean_size": 5.9, "mean_absolute_difference_in_changes_between_members_as_percent_of_their_mean_size": null}}}, {"quantity": "the mean over a film of the Zn 2p shift of the nearest metal to an H on metal at charge −1, with the hole, in eV", "methods_and_checks": ["Plane-wave PAW DFT in VASP 6.6.1, with the potentials In_d, Ga_d_GW, Zn, O and H, at 450 eV, in a periodic amorphous cell of about 72 metal atoms, made self-consistent at the one k-point (¼, ¼, ¼). Each run begins with a rough one in PBEsol, which in a charged cell gives a BRMIX warning, as it starts from neutral atoms. Every run is a single point at a structure that r²SCAN relaxed in our DFT code, in a cell that a learned potential had quenched. A defect's structure is a minimum from a search about one site. It needn't be the lowest there, nor its charge the stable one. The cell has one defect for about 100 O, and a uniform background cancels any charge. Its O are matched to the perfect film's by the least movement, which also names any vacant site, and a distance from the defect is from the nearest of that site and its H. r²SCAN and LAK are meta-GGAs, and HSE06 is a screened hybrid. A shift is a core electron's binding energy, as XPS sees it, less its element's mean in the perfect cell. An initial-state shift has no hole, and is that of the depth of r²SCAN's 1s level, for the metals too. A shift with the hole comes from the cost in total energy of taking an electron from one atom's O 1s, In 3d, Ga 2p or Zn 2p shell and out of the cell, while the valence electrons relax, without spin, and the atoms and the other core electrons are held. That cost less the 1s level's depth is set against its mean over eight O, or two atoms of that metal, drawn at random from the perfect cell, and the difference is added to the initial-state shift. A defect's cell is aligned with the perfect one on the levels of the half of the atoms that lie furthest from the defect. The atoms described are any hydroxyl's O, the nearest metal to any H on metal and, where electrons are trapped, the nearby metal or pair of metals whose spheres gain most s electrons in r²SCAN. Beside an H, those must also match the metals that hold the electrons in our DFT code. If that leaves no O or no metal, the most changed one is added, which is that within 4 Å whose 1s level the defect moves most, up or down. In, Ga and Zn count as bonded to O within 2.65, 2.35 and 2.5 Å, and to H within 2.45, 2.2 and 2.25, and H to O within 1.3. An initial-state shift can have the wrong sign beside a defect: in our first 450 or so defects, r²SCAN's hole added 0.4 to 1.0 eV at a hydroxyl, and took 0.3 to 1.0 eV from a metal with trapped electrons, 0.2 ± 0.1 from a hydride's metal and 0.1 ± 0.2 from an O beside a vacancy. Beside a charged defect that was alone, with no free carriers, the shifts would be roughly 0.2 eV higher for each positive charge and lower for each negative one, which can be 100% of them, and that isn't added. The few drawn atoms leave the zero of the shifts with a hole unsure by about 0.04 eV, or 8% of a shift of 0.5 eV. In five defects' cells, a cutoff of 600 eV or four k-points moved r²SCAN's shifts by at most 0.01 eV, or 2% of their mean size. Between gases, such shifts were within about 5% of those of PySCF with all electrons, though each metal had only two or three gases. No larger cell was tried, and no second code has repeated a film. Against hydroxyls' measured O 1s shifts in eight crystalline hydroxides and oxyhydroxides, r²SCAN's were 14% (0.16 eV) off on average, mostly too small, which passes our bar of 25%. LAK's and HSE06's were 12% off. In amorphous InGaZnO₄, ZnGa₂O₄ and ZnAl₂O₄, seven separations of O 1s from a metal's line, less the same in that metal's own oxide, were 92% (0.23 eV) off in r²SCAN, which misses that bar, though the sources themselves scatter by 0.1 to 0.3 eV. The shifts of metal–metal bonds in GaSe and InSe had the right sign and were 33% too small, but are too few for a test. No shift at a vacancy or a hydride was checked. Sites with no such form, which can be most of them, give no value. Two sites that lead to one form count once, and a quantity is over those that have it in all its methods. The methods share their atoms, so they can agree on a difference that is only the sample's scatter."], "members": [{"member": "In:Ga:Zn = 2:1:1, cooled at 10 K/ps", "note": "Over 10 values, with a standard error of about 0.07. In 10, the form is of a sort that usually isn't the lowest at this charge. In 3, the form leaves a lasting rearrangement of the film.", "r²SCAN": -0.09}, {"member": "In:Ga:Zn = 1:2:1, cooled at 10 K/ps", "note": "Over 12 values, with a standard error of about 0.08. In 12, the form is of a sort that usually isn't the lowest at this charge. In 7, the form leaves a lasting rearrangement of the film.", "r²SCAN": -0.03, "LAK": -0.04, "HSE06": -0.06}]}, {"quantity": "the mean over a film of the change from the perfect film in the mean initial-state shift of the O other than a hydroxyl's within 4 Å of the defect at charge +1, in eV", "methods_and_checks": ["Plane-wave PAW DFT in VASP 6.6.1, with the potentials In_d, Ga_d_GW, Zn, O and H, at 450 eV, in a periodic amorphous cell of about 72 metal atoms, made self-consistent at the one k-point (¼, ¼, ¼). Each run begins with a rough one in PBEsol, which in a charged cell gives a BRMIX warning, as it starts from neutral atoms. Every run is a single point at a structure that r²SCAN relaxed in our DFT code, in a cell that a learned potential had quenched. A defect's structure is a minimum from a search about one site. It needn't be the lowest there, nor its charge the stable one. The cell has one defect for about 100 O, and a uniform background cancels any charge. Its O are matched to the perfect film's by the least movement, which also names any vacant site, and a distance from the defect is from the nearest of that site and its H. r²SCAN and LAK are meta-GGAs, and HSE06 is a screened hybrid. A shift is a core electron's binding energy, as XPS sees it, less its element's mean in the perfect cell. An initial-state shift has no hole, and is that of the depth of r²SCAN's 1s level, for the metals too. A shift with the hole comes from the cost in total energy of taking an electron from one atom's O 1s, In 3d, Ga 2p or Zn 2p shell and out of the cell, while the valence electrons relax, without spin, and the atoms and the other core electrons are held. That cost less the 1s level's depth is set against its mean over eight O, or two atoms of that metal, drawn at random from the perfect cell, and the difference is added to the initial-state shift. A defect's cell is aligned with the perfect one on the levels of the half of the atoms that lie furthest from the defect. The atoms described are any hydroxyl's O, the nearest metal to any H on metal and, where electrons are trapped, the nearby metal or pair of metals whose spheres gain most s electrons in r²SCAN. Beside an H, those must also match the metals that hold the electrons in our DFT code. If that leaves no O or no metal, the most changed one is added, which is that within 4 Å whose 1s level the defect moves most, up or down. In, Ga and Zn count as bonded to O within 2.65, 2.35 and 2.5 Å, and to H within 2.45, 2.2 and 2.25, and H to O within 1.3. An initial-state shift can have the wrong sign beside a defect: in our first 450 or so defects, r²SCAN's hole added 0.4 to 1.0 eV at a hydroxyl, and took 0.3 to 1.0 eV from a metal with trapped electrons, 0.2 ± 0.1 from a hydride's metal and 0.1 ± 0.2 from an O beside a vacancy. Beside a charged defect that was alone, with no free carriers, the shifts would be roughly 0.2 eV higher for each positive charge and lower for each negative one, which can be 100% of them, and that isn't added. The few drawn atoms leave the zero of the shifts with a hole unsure by about 0.04 eV, or 8% of a shift of 0.5 eV. In five defects' cells, a cutoff of 600 eV or four k-points moved r²SCAN's shifts by at most 0.01 eV, or 2% of their mean size. Between gases, such shifts were within about 5% of those of PySCF with all electrons, though each metal had only two or three gases. No larger cell was tried, and no second code has repeated a film. Against hydroxyls' measured O 1s shifts in eight crystalline hydroxides and oxyhydroxides, r²SCAN's were 14% (0.16 eV) off on average, mostly too small, which passes our bar of 25%. LAK's and HSE06's were 12% off. In amorphous InGaZnO₄, ZnGa₂O₄ and ZnAl₂O₄, seven separations of O 1s from a metal's line, less the same in that metal's own oxide, were 92% (0.23 eV) off in r²SCAN, which misses that bar, though the sources themselves scatter by 0.1 to 0.3 eV. The shifts of metal–metal bonds in GaSe and InSe had the right sign and were 33% too small, but are too few for a test. No shift at a vacancy or a hydride was checked. Sites with no such form, which can be most of them, give no value. Two sites that lead to one form count once, and a quantity is over those that have it in all its methods. The methods share their atoms, so they can agree on a difference that is only the sample's scatter."], "members": [{"member": "In:Ga:Zn = 2:1:1, cooled at 10 K/ps", "note": "Over 33 values, with a standard error of about 0.01. In 7, the form leaves a lasting rearrangement of the film. In 1, the form relaxes to another structure in HSE06. In 4, the form lies over another that a wider search found at its site.", "r²SCAN": 0.08}, {"member": "In:Ga:Zn = 1:2:1, cooled at 10 K/ps", "note": "Over 32 values, with a standard error of about 0.01. In 2, the form lies over another that a wider search found at its site. In 7, the form leaves a lasting rearrangement of the film.", "r²SCAN": 0.11}]}, {"quantity": "the mean over a film of the change from the perfect film in the mean initial-state shift of the O other than a hydroxyl's within 4 Å of the defect at charge −1 (with two electrons trapped on metals), in eV", "methods_and_checks": ["Plane-wave PAW DFT in VASP 6.6.1, with the potentials In_d, Ga_d_GW, Zn, O and H, at 450 eV, in a periodic amorphous cell of about 72 metal atoms, made self-consistent at the one k-point (¼, ¼, ¼). Each run begins with a rough one in PBEsol, which in a charged cell gives a BRMIX warning, as it starts from neutral atoms. Every run is a single point at a structure that r²SCAN relaxed in our DFT code, in a cell that a learned potential had quenched. A defect's structure is a minimum from a search about one site. It needn't be the lowest there, nor its charge the stable one. The cell has one defect for about 100 O, and a uniform background cancels any charge. Its O are matched to the perfect film's by the least movement, which also names any vacant site, and a distance from the defect is from the nearest of that site and its H. r²SCAN and LAK are meta-GGAs, and HSE06 is a screened hybrid. A shift is a core electron's binding energy, as XPS sees it, less its element's mean in the perfect cell. An initial-state shift has no hole, and is that of the depth of r²SCAN's 1s level, for the metals too. A shift with the hole comes from the cost in total energy of taking an electron from one atom's O 1s, In 3d, Ga 2p or Zn 2p shell and out of the cell, while the valence electrons relax, without spin, and the atoms and the other core electrons are held. That cost less the 1s level's depth is set against its mean over eight O, or two atoms of that metal, drawn at random from the perfect cell, and the difference is added to the initial-state shift. A defect's cell is aligned with the perfect one on the levels of the half of the atoms that lie furthest from the defect. The atoms described are any hydroxyl's O, the nearest metal to any H on metal and, where electrons are trapped, the nearby metal or pair of metals whose spheres gain most s electrons in r²SCAN. Beside an H, those must also match the metals that hold the electrons in our DFT code. If that leaves no O or no metal, the most changed one is added, which is that within 4 Å whose 1s level the defect moves most, up or down. In, Ga and Zn count as bonded to O within 2.65, 2.35 and 2.5 Å, and to H within 2.45, 2.2 and 2.25, and H to O within 1.3. An initial-state shift can have the wrong sign beside a defect: in our first 450 or so defects, r²SCAN's hole added 0.4 to 1.0 eV at a hydroxyl, and took 0.3 to 1.0 eV from a metal with trapped electrons, 0.2 ± 0.1 from a hydride's metal and 0.1 ± 0.2 from an O beside a vacancy. Beside a charged defect that was alone, with no free carriers, the shifts would be roughly 0.2 eV higher for each positive charge and lower for each negative one, which can be 100% of them, and that isn't added. The few drawn atoms leave the zero of the shifts with a hole unsure by about 0.04 eV, or 8% of a shift of 0.5 eV. In five defects' cells, a cutoff of 600 eV or four k-points moved r²SCAN's shifts by at most 0.01 eV, or 2% of their mean size. Between gases, such shifts were within about 5% of those of PySCF with all electrons, though each metal had only two or three gases. No larger cell was tried, and no second code has repeated a film. Against hydroxyls' measured O 1s shifts in eight crystalline hydroxides and oxyhydroxides, r²SCAN's were 14% (0.16 eV) off on average, mostly too small, which passes our bar of 25%. LAK's and HSE06's were 12% off. In amorphous InGaZnO₄, ZnGa₂O₄ and ZnAl₂O₄, seven separations of O 1s from a metal's line, less the same in that metal's own oxide, were 92% (0.23 eV) off in r²SCAN, which misses that bar, though the sources themselves scatter by 0.1 to 0.3 eV. The shifts of metal–metal bonds in GaSe and InSe had the right sign and were 33% too small, but are too few for a test. No shift at a vacancy or a hydride was checked. Sites with no such form, which can be most of them, give no value. Two sites that lead to one form count once, and a quantity is over those that have it in all its methods. The methods share their atoms, so they can agree on a difference that is only the sample's scatter."], "members": [{"member": "In:Ga:Zn = 2:1:1, cooled at 10 K/ps", "note": "Over 33 values, with a standard error of about 0.02. In 20, the form is shallow in r²SCAN, and may ionise in a larger cell. In 17, the form leaves a lasting rearrangement of the film. In 33, the form is of a sort that in HSE06 is almost never as stable as charge +1, except in Ga-rich films with no In. In 5, the form lies over another that a wider search found at its site. In 5, the form relaxes to another structure in HSE06.", "r²SCAN": -0.07}, {"member": "In:Ga:Zn = 1:2:1, cooled at 10 K/ps", "note": "Over 33 values, with a standard error of about 0.02. In 33, the form is of a sort that in HSE06 is almost never as stable as charge +1, except in Ga-rich films with no In. In 22, the form leaves a lasting rearrangement of the film. In 4, the form lies over another that a wider search found at its site. In 12, the form is shallow in r²SCAN, and may ionise in a larger cell.", "r²SCAN": -0.04}]}, {"quantity": "the mean over a film of the change from the perfect film in the mean initial-state shift of the O within 4 Å of the defect at charge −1, in eV", "methods_and_checks": ["Plane-wave PAW DFT in VASP 6.6.1, with the potentials In_d, Ga_d_GW, Zn, O and H, at 450 eV, in a periodic amorphous cell of about 72 metal atoms, made self-consistent at the one k-point (¼, ¼, ¼). Each run begins with a rough one in PBEsol, which in a charged cell gives a BRMIX warning, as it starts from neutral atoms. Every run is a single point at a structure that r²SCAN relaxed in our DFT code, in a cell that a learned potential had quenched. A defect's structure is a minimum from a search about one site. It needn't be the lowest there, nor its charge the stable one. The cell has one defect for about 100 O, and a uniform background cancels any charge. Its O are matched to the perfect film's by the least movement, which also names any vacant site, and a distance from the defect is from the nearest of that site and its H. r²SCAN and LAK are meta-GGAs, and HSE06 is a screened hybrid. A shift is a core electron's binding energy, as XPS sees it, less its element's mean in the perfect cell. An initial-state shift has no hole, and is that of the depth of r²SCAN's 1s level, for the metals too. A shift with the hole comes from the cost in total energy of taking an electron from one atom's O 1s, In 3d, Ga 2p or Zn 2p shell and out of the cell, while the valence electrons relax, without spin, and the atoms and the other core electrons are held. That cost less the 1s level's depth is set against its mean over eight O, or two atoms of that metal, drawn at random from the perfect cell, and the difference is added to the initial-state shift. A defect's cell is aligned with the perfect one on the levels of the half of the atoms that lie furthest from the defect. The atoms described are any hydroxyl's O, the nearest metal to any H on metal and, where electrons are trapped, the nearby metal or pair of metals whose spheres gain most s electrons in r²SCAN. Beside an H, those must also match the metals that hold the electrons in our DFT code. If that leaves no O or no metal, the most changed one is added, which is that within 4 Å whose 1s level the defect moves most, up or down. In, Ga and Zn count as bonded to O within 2.65, 2.35 and 2.5 Å, and to H within 2.45, 2.2 and 2.25, and H to O within 1.3. An initial-state shift can have the wrong sign beside a defect: in our first 450 or so defects, r²SCAN's hole added 0.4 to 1.0 eV at a hydroxyl, and took 0.3 to 1.0 eV from a metal with trapped electrons, 0.2 ± 0.1 from a hydride's metal and 0.1 ± 0.2 from an O beside a vacancy. Beside a charged defect that was alone, with no free carriers, the shifts would be roughly 0.2 eV higher for each positive charge and lower for each negative one, which can be 100% of them, and that isn't added. The few drawn atoms leave the zero of the shifts with a hole unsure by about 0.04 eV, or 8% of a shift of 0.5 eV. In five defects' cells, a cutoff of 600 eV or four k-points moved r²SCAN's shifts by at most 0.01 eV, or 2% of their mean size. Between gases, such shifts were within about 5% of those of PySCF with all electrons, though each metal had only two or three gases. No larger cell was tried, and no second code has repeated a film. Against hydroxyls' measured O 1s shifts in eight crystalline hydroxides and oxyhydroxides, r²SCAN's were 14% (0.16 eV) off on average, mostly too small, which passes our bar of 25%. LAK's and HSE06's were 12% off. In amorphous InGaZnO₄, ZnGa₂O₄ and ZnAl₂O₄, seven separations of O 1s from a metal's line, less the same in that metal's own oxide, were 92% (0.23 eV) off in r²SCAN, which misses that bar, though the sources themselves scatter by 0.1 to 0.3 eV. The shifts of metal–metal bonds in GaSe and InSe had the right sign and were 33% too small, but are too few for a test. No shift at a vacancy or a hydride was checked. Sites with no such form, which can be most of them, give no value. Two sites that lead to one form count once, and a quantity is over those that have it in all its methods. The methods share their atoms, so they can agree on a difference that is only the sample's scatter."], "members": [{"member": "In:Ga:Zn = 2:1:1, cooled at 10 K/ps", "note": "Over 32 values, with a standard error of about 0.01. In 9, the form leaves a lasting rearrangement of the film. In 32, the form is of a sort that usually isn't the lowest at this charge. In 1, the form relaxes to another structure in HSE06.", "r²SCAN": -0.1}, {"member": "In:Ga:Zn = 1:2:1, cooled at 10 K/ps", "note": "Over 31 values, with a standard error of about 0.02. In 17, the form leaves a lasting rearrangement of the film. In 31, the form is of a sort that usually isn't the lowest at this charge.", "r²SCAN": -0.08}]}, {"quantity": "the mean over a film of the change from the perfect film in the number of the cell's O other than a hydroxyl's with an initial-state shift of over +0.8 eV at charge +1", "methods_and_checks": ["Plane-wave PAW DFT in VASP 6.6.1, with the potentials In_d, Ga_d_GW, Zn, O and H, at 450 eV, in a periodic amorphous cell of about 72 metal atoms, made self-consistent at the one k-point (¼, ¼, ¼). Each run begins with a rough one in PBEsol, which in a charged cell gives a BRMIX warning, as it starts from neutral atoms. Every run is a single point at a structure that r²SCAN relaxed in our DFT code, in a cell that a learned potential had quenched. A defect's structure is a minimum from a search about one site. It needn't be the lowest there, nor its charge the stable one. The cell has one defect for about 100 O, and a uniform background cancels any charge. Its O are matched to the perfect film's by the least movement, which also names any vacant site, and a distance from the defect is from the nearest of that site and its H. r²SCAN and LAK are meta-GGAs, and HSE06 is a screened hybrid. A shift is a core electron's binding energy, as XPS sees it, less its element's mean in the perfect cell. An initial-state shift has no hole, and is that of the depth of r²SCAN's 1s level, for the metals too. A shift with the hole comes from the cost in total energy of taking an electron from one atom's O 1s, In 3d, Ga 2p or Zn 2p shell and out of the cell, while the valence electrons relax, without spin, and the atoms and the other core electrons are held. That cost less the 1s level's depth is set against its mean over eight O, or two atoms of that metal, drawn at random from the perfect cell, and the difference is added to the initial-state shift. A defect's cell is aligned with the perfect one on the levels of the half of the atoms that lie furthest from the defect. The atoms described are any hydroxyl's O, the nearest metal to any H on metal and, where electrons are trapped, the nearby metal or pair of metals whose spheres gain most s electrons in r²SCAN. Beside an H, those must also match the metals that hold the electrons in our DFT code. If that leaves no O or no metal, the most changed one is added, which is that within 4 Å whose 1s level the defect moves most, up or down. In, Ga and Zn count as bonded to O within 2.65, 2.35 and 2.5 Å, and to H within 2.45, 2.2 and 2.25, and H to O within 1.3. An initial-state shift can have the wrong sign beside a defect: in our first 450 or so defects, r²SCAN's hole added 0.4 to 1.0 eV at a hydroxyl, and took 0.3 to 1.0 eV from a metal with trapped electrons, 0.2 ± 0.1 from a hydride's metal and 0.1 ± 0.2 from an O beside a vacancy. Beside a charged defect that was alone, with no free carriers, the shifts would be roughly 0.2 eV higher for each positive charge and lower for each negative one, which can be 100% of them, and that isn't added. The few drawn atoms leave the zero of the shifts with a hole unsure by about 0.04 eV, or 8% of a shift of 0.5 eV. In five defects' cells, a cutoff of 600 eV or four k-points moved r²SCAN's shifts by at most 0.01 eV, or 2% of their mean size. Between gases, such shifts were within about 5% of those of PySCF with all electrons, though each metal had only two or three gases. No larger cell was tried, and no second code has repeated a film. Against hydroxyls' measured O 1s shifts in eight crystalline hydroxides and oxyhydroxides, r²SCAN's were 14% (0.16 eV) off on average, mostly too small, which passes our bar of 25%. LAK's and HSE06's were 12% off. In amorphous InGaZnO₄, ZnGa₂O₄ and ZnAl₂O₄, seven separations of O 1s from a metal's line, less the same in that metal's own oxide, were 92% (0.23 eV) off in r²SCAN, which misses that bar, though the sources themselves scatter by 0.1 to 0.3 eV. The shifts of metal–metal bonds in GaSe and InSe had the right sign and were 33% too small, but are too few for a test. No shift at a vacancy or a hydride was checked. Sites with no such form, which can be most of them, give no value. Two sites that lead to one form count once, and a quantity is over those that have it in all its methods. The methods share their atoms, so they can agree on a difference that is only the sample's scatter."], "members": [{"member": "In:Ga:Zn = 2:1:1, cooled at 10 K/ps", "note": "Over 33 values, with a standard error of about 0.12. In 7, the form leaves a lasting rearrangement of the film. In 1, the form relaxes to another structure in HSE06. In 4, the form lies over another that a wider search found at its site."}, {"member": "In:Ga:Zn = 1:2:1, cooled at 10 K/ps", "note": "Over 32 values, with a standard error of about 0.22. In 2, the form lies over another that a wider search found at its site. In 7, the form leaves a lasting rearrangement of the film.", "r²SCAN": 0.5}]}, {"quantity": "the mean over a film of the change from the perfect film in the number of the cell's O other than a hydroxyl's with an initial-state shift of over +0.8 eV at charge −1 (with two electrons trapped on metals)", "methods_and_checks": ["Plane-wave PAW DFT in VASP 6.6.1, with the potentials In_d, Ga_d_GW, Zn, O and H, at 450 eV, in a periodic amorphous cell of about 72 metal atoms, made self-consistent at the one k-point (¼, ¼, ¼). Each run begins with a rough one in PBEsol, which in a charged cell gives a BRMIX warning, as it starts from neutral atoms. Every run is a single point at a structure that r²SCAN relaxed in our DFT code, in a cell that a learned potential had quenched. A defect's structure is a minimum from a search about one site. It needn't be the lowest there, nor its charge the stable one. The cell has one defect for about 100 O, and a uniform background cancels any charge. Its O are matched to the perfect film's by the least movement, which also names any vacant site, and a distance from the defect is from the nearest of that site and its H. r²SCAN and LAK are meta-GGAs, and HSE06 is a screened hybrid. A shift is a core electron's binding energy, as XPS sees it, less its element's mean in the perfect cell. An initial-state shift has no hole, and is that of the depth of r²SCAN's 1s level, for the metals too. A shift with the hole comes from the cost in total energy of taking an electron from one atom's O 1s, In 3d, Ga 2p or Zn 2p shell and out of the cell, while the valence electrons relax, without spin, and the atoms and the other core electrons are held. That cost less the 1s level's depth is set against its mean over eight O, or two atoms of that metal, drawn at random from the perfect cell, and the difference is added to the initial-state shift. A defect's cell is aligned with the perfect one on the levels of the half of the atoms that lie furthest from the defect. The atoms described are any hydroxyl's O, the nearest metal to any H on metal and, where electrons are trapped, the nearby metal or pair of metals whose spheres gain most s electrons in r²SCAN. Beside an H, those must also match the metals that hold the electrons in our DFT code. If that leaves no O or no metal, the most changed one is added, which is that within 4 Å whose 1s level the defect moves most, up or down. In, Ga and Zn count as bonded to O within 2.65, 2.35 and 2.5 Å, and to H within 2.45, 2.2 and 2.25, and H to O within 1.3. An initial-state shift can have the wrong sign beside a defect: in our first 450 or so defects, r²SCAN's hole added 0.4 to 1.0 eV at a hydroxyl, and took 0.3 to 1.0 eV from a metal with trapped electrons, 0.2 ± 0.1 from a hydride's metal and 0.1 ± 0.2 from an O beside a vacancy. Beside a charged defect that was alone, with no free carriers, the shifts would be roughly 0.2 eV higher for each positive charge and lower for each negative one, which can be 100% of them, and that isn't added. The few drawn atoms leave the zero of the shifts with a hole unsure by about 0.04 eV, or 8% of a shift of 0.5 eV. In five defects' cells, a cutoff of 600 eV or four k-points moved r²SCAN's shifts by at most 0.01 eV, or 2% of their mean size. Between gases, such shifts were within about 5% of those of PySCF with all electrons, though each metal had only two or three gases. No larger cell was tried, and no second code has repeated a film. Against hydroxyls' measured O 1s shifts in eight crystalline hydroxides and oxyhydroxides, r²SCAN's were 14% (0.16 eV) off on average, mostly too small, which passes our bar of 25%. LAK's and HSE06's were 12% off. In amorphous InGaZnO₄, ZnGa₂O₄ and ZnAl₂O₄, seven separations of O 1s from a metal's line, less the same in that metal's own oxide, were 92% (0.23 eV) off in r²SCAN, which misses that bar, though the sources themselves scatter by 0.1 to 0.3 eV. The shifts of metal–metal bonds in GaSe and InSe had the right sign and were 33% too small, but are too few for a test. No shift at a vacancy or a hydride was checked. Sites with no such form, which can be most of them, give no value. Two sites that lead to one form count once, and a quantity is over those that have it in all its methods. The methods share their atoms, so they can agree on a difference that is only the sample's scatter."], "members": [{"member": "In:Ga:Zn = 2:1:1, cooled at 10 K/ps", "note": "Over 33 values, with a standard error of about 0.13. In 20, the form is shallow in r²SCAN, and may ionise in a larger cell. In 17, the form leaves a lasting rearrangement of the film. In 33, the form is of a sort that in HSE06 is almost never as stable as charge +1, except in Ga-rich films with no In. In 5, the form lies over another that a wider search found at its site. In 5, the form relaxes to another structure in HSE06.", "r²SCAN": -0.09}, {"member": "In:Ga:Zn = 1:2:1, cooled at 10 K/ps", "note": "Over 33 values, with a standard error of about 0.20. In 33, the form is of a sort that in HSE06 is almost never as stable as charge +1, except in Ga-rich films with no In. In 22, the form leaves a lasting rearrangement of the film. In 4, the form lies over another that a wider search found at its site. In 12, the form is shallow in r²SCAN, and may ionise in a larger cell.", "r²SCAN": 0.0}]}, {"quantity": "the mean over a film of the change from the perfect film in the number of the cell's O with an initial-state shift of over +0.8 eV at charge −1", "methods_and_checks": ["Plane-wave PAW DFT in VASP 6.6.1, with the potentials In_d, Ga_d_GW, Zn, O and H, at 450 eV, in a periodic amorphous cell of about 72 metal atoms, made self-consistent at the one k-point (¼, ¼, ¼). Each run begins with a rough one in PBEsol, which in a charged cell gives a BRMIX warning, as it starts from neutral atoms. Every run is a single point at a structure that r²SCAN relaxed in our DFT code, in a cell that a learned potential had quenched. A defect's structure is a minimum from a search about one site. It needn't be the lowest there, nor its charge the stable one. The cell has one defect for about 100 O, and a uniform background cancels any charge. Its O are matched to the perfect film's by the least movement, which also names any vacant site, and a distance from the defect is from the nearest of that site and its H. r²SCAN and LAK are meta-GGAs, and HSE06 is a screened hybrid. A shift is a core electron's binding energy, as XPS sees it, less its element's mean in the perfect cell. An initial-state shift has no hole, and is that of the depth of r²SCAN's 1s level, for the metals too. A shift with the hole comes from the cost in total energy of taking an electron from one atom's O 1s, In 3d, Ga 2p or Zn 2p shell and out of the cell, while the valence electrons relax, without spin, and the atoms and the other core electrons are held. That cost less the 1s level's depth is set against its mean over eight O, or two atoms of that metal, drawn at random from the perfect cell, and the difference is added to the initial-state shift. A defect's cell is aligned with the perfect one on the levels of the half of the atoms that lie furthest from the defect. The atoms described are any hydroxyl's O, the nearest metal to any H on metal and, where electrons are trapped, the nearby metal or pair of metals whose spheres gain most s electrons in r²SCAN. Beside an H, those must also match the metals that hold the electrons in our DFT code. If that leaves no O or no metal, the most changed one is added, which is that within 4 Å whose 1s level the defect moves most, up or down. In, Ga and Zn count as bonded to O within 2.65, 2.35 and 2.5 Å, and to H within 2.45, 2.2 and 2.25, and H to O within 1.3. An initial-state shift can have the wrong sign beside a defect: in our first 450 or so defects, r²SCAN's hole added 0.4 to 1.0 eV at a hydroxyl, and took 0.3 to 1.0 eV from a metal with trapped electrons, 0.2 ± 0.1 from a hydride's metal and 0.1 ± 0.2 from an O beside a vacancy. Beside a charged defect that was alone, with no free carriers, the shifts would be roughly 0.2 eV higher for each positive charge and lower for each negative one, which can be 100% of them, and that isn't added. The few drawn atoms leave the zero of the shifts with a hole unsure by about 0.04 eV, or 8% of a shift of 0.5 eV. In five defects' cells, a cutoff of 600 eV or four k-points moved r²SCAN's shifts by at most 0.01 eV, or 2% of their mean size. Between gases, such shifts were within about 5% of those of PySCF with all electrons, though each metal had only two or three gases. No larger cell was tried, and no second code has repeated a film. Against hydroxyls' measured O 1s shifts in eight crystalline hydroxides and oxyhydroxides, r²SCAN's were 14% (0.16 eV) off on average, mostly too small, which passes our bar of 25%. LAK's and HSE06's were 12% off. In amorphous InGaZnO₄, ZnGa₂O₄ and ZnAl₂O₄, seven separations of O 1s from a metal's line, less the same in that metal's own oxide, were 92% (0.23 eV) off in r²SCAN, which misses that bar, though the sources themselves scatter by 0.1 to 0.3 eV. The shifts of metal–metal bonds in GaSe and InSe had the right sign and were 33% too small, but are too few for a test. No shift at a vacancy or a hydride was checked. Sites with no such form, which can be most of them, give no value. Two sites that lead to one form count once, and a quantity is over those that have it in all its methods. The methods share their atoms, so they can agree on a difference that is only the sample's scatter."], "members": [{"member": "In:Ga:Zn = 2:1:1, cooled at 10 K/ps", "note": "Over 32 values, with a standard error of about 0.10. In 9, the form leaves a lasting rearrangement of the film. In 32, the form is of a sort that usually isn't the lowest at this charge. In 1, the form relaxes to another structure in HSE06."}, {"member": "In:Ga:Zn = 1:2:1, cooled at 10 K/ps", "note": "Over 31 values, with a standard error of about 0.16. In 17, the form leaves a lasting rearrangement of the film. In 31, the form is of a sort that usually isn't the lowest at this charge."}]}]}